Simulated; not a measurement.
{"formula": "FeZnAl2", "space_group": "P4/mmm", "property": "altermagnetism and spin splitting", "method": {"name": "r²SCAN", "program": "dft", "known_error": "Its classing of a given order agreed with a second analysis for all 137 antiferromagnets in our tests, so it is as sure as the calculated order and structure."}, "notes": ["In the calculated order, spins are opposed in all of the Fe–Fe pairs at 3.00 Å and in none at 4.24 Å. The real crystal's pattern can be another.", "The remaining notes are on the crystal's structure and ground state.", "r²SCAN puts the magnetic metals Cr, Fe and Co too low in energy beside many of their compounds, so one that has been made can seem unstable, most of all where that element is among its competing phases.", "r²SCAN can give a metal moments that are too large, or that the real one lacks, and can choose the wrong order."], "values": {"is_altermagnet": false, "largest_spin_moment_within_a_sphere_μB": 1.31}, "structure": {"cell": {"a": 2.999, "c": 5.867}, "sites": [["Fe", "1a", 0, 0, 0], ["Zn", "1b", 0, 0, 0.5], ["Al", "2h", 0.5, 0.5, 0.2256]], "relaxed_in": "r²SCAN", "starting_structure": "a calculated one from the Alexandria database"}, "ground_state": {"method": "r²SCAN", "program": "dft", "energy_above_hull_meV_per_atom": 72, "magnetic_order": "antiferromagnetic"}, "notes_on_the_results": {"notes": ["It isn't an altermagnet, since a translation takes one spin's atoms to the other's, which makes the two spins' bands the same at every k-point. None of the orders that were searched is one."]}}